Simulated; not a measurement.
{"formula": "NiRhPtGe", "space_group": "Fmmm", "property": "Bader charges", "method": {"name": "r²SCAN, with Bader's analysis of the density", "program": "our DFT code", "known_error": "In our tests on over 100 crystals, our DFT code's and VASP's mean charges of an element differed by 0.01 e in the median, and by about 0.3 e at most, in perchlorates, where our DFT code's match a calculation with all the electrons."}, "notes": ["A Bader charge is not an oxidation state: in a salt it's usually smaller, and in an alloy it also counts how the atoms share the space.", "Our own script averages the atoms' charges, and gives any maximum of the density on a bond between two like atoms of a non-metal or metalloid to those atoms.", "Electrons between the atoms, as in an electride, count as an atom's unless the density has a maximum there.", "The values leave out spin–orbit coupling.", "The remaining notes are on the crystal's structure and ground state.", "r²SCAN can give a metal moments that are too large, or that the real one lacks, and can choose the wrong order."], "values": {"mean_charges_e": {"Ni": 0.22, "Rh": -0.19, "Pt": -0.63, "Ge": 0.59}, "mean_basin_volumes_Å3": {"Ni": 10.3, "Rh": 14.6, "Pt": 17.2, "Ge": 11.6}}, "structure": {"cell": {"a": 7.115, "b": 7.702, "c": 7.834}, "sites": [["Ni", "8i", 0, 0, 0.2093], ["Rh", "8g", 0.2993, 0, 0], ["Pt", "8f", 0.25, 0.25, 0.25], ["Ge", "8h", 0, 0.2332, 0]], "relaxed_in": "r²SCAN", "starting_structure": "a calculated one, made by putting other elements into a structure from the Materials Project or the Crystallography Open Database and relaxing it with the learned potential PET-OMat"}, "ground_state": {"method": "r²SCAN", "program": "our DFT code", "energy_above_hull_meV_per_atom": 55, "magnetic_order": "ferromagnetic"}, "run_times": {"this_property": ["Our DFT code, r²SCAN single point with Bader charges (8 atoms, 784 k-points, spin-polarised): 37 s on 16 vCPUs (Intel Xeon)."]}}